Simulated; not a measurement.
{"material": "amorphous Ho₀.₉Si₀.₁O₁.₅₅ on GaN", "family": "amorphous insulators on GaN and silicon carbide", "design": {"channel": "GaN", "host": "Ho", "guest": "Si", "share": 0.1, "nitrogen": 0}, "what": "one periodic stack of amorphous Ho₀.₉Si₀.₁O₁.₅₅ and GaN(0001), with two interfaces", "formula": "Ga120Ho36H18N120O71Si4", "method": "Quenched from the melt with the learned potential PET-MAD, and partly relaxed in r²SCAN (our DFT code) with the channel's inner planes held. The barriers use this stack's line-up, HSE06 edges for the channel, and dielectric-dependent PBE0 edges for the vibrating glass. The channel is two mirrored halves, whose backs are capped with hydrogen and face each other across a gap.", "check_against_measurements": {"summary": "Barriers for holes were compared with 18 photoemission values from three groups, mostly of simple oxides on GaN. A change of insulator within one group's values was 0.63 eV off, against 1.03 eV for predicting no change, but among the metal oxides alone it was hardly better than predicting no change. Barriers for electrons failed the same check (1.6 eV off, no better than no change), and oxynitrides, the interface's own dipole and the other properties are unchecked.", "properties": {"barrier for holes": {"bar": "missed, with an error in a change of 0.63 eV, where 0.5 was allowed and predicting no change gives 1.03", "least_change_taken_as_resolved": "0.65 eV"}}, "failed": {"barrier for electrons": "an error in a change of 1.63 eV, against a bar of 0.50 and 1.60 for predicting no change"}}, "known_limit": "Against 12 measured cases on GaN and SiC, ten of this method's conduction edges were within about 0.8 eV, as often high as low. MgO's was about 3 eV too low, and that of an oxide of Al and Ti 1.5 eV too high. So a change in the barrier for electrons between insulators was no better than predicting none. Where our DFT code holds a lanthanide's 4f shell in the core, it uses pslibrary's PAW files with an added f projector. That projector was set by agreement with VASP, so a repeat in VASP isn't wholly independent.", "caveats": ["The learned potential treated Ho as Y. DFT has Ho with its 4f shell in the core, so the edges leave out any 4f levels.", "By our own rule, a cell is partly crystallised if its cations' strongest Bragg peak is over half a perfect crystal's. Glassy ones have 0.15 to 0.4 of it, and some lie between.", "The hybrid's gaps of these glasses can miss those of real films by about 2 eV either way. Silica's is 9.9 eV against a measured 8.9 (Afanas'ev and Stesmans, 2000), and MgO's barriers on GaN are 2.3 eV for holes and 0.1 for electrons, against a measured 1.2 and 2.8 (Supardan and colleagues, 2019)."], "quench_ps": 13.8, "partly_crystallised": false, "strongest_bragg_peak_of_the_cations": 0.354, "barriers_ev": {"electrons": 1.339, "holes": 1.34}, "r2scan_gap_at_one_k_point_ev": 2.108, "largest_force_left_ev_angstrom": 0.083, "structure_from_learned_potential": {"lattice_angstrom": [[9.567, 5.524, 0.0], [-9.567, 5.524, 0.0], [0.0, 0.0, 46.898]], "sites_fractional": [["Ga", 0.9999, 0.5033, 0.5976], ["Ga", 0.1711, 0.8339, 0.5978], ["Ga", 0.9947, 0.987, 0.5993], ["Ga", 0.1629, 0.327, 0.5982], ["Ga", 0.3358, 0.6664, 0.5986], ["Ga", 0.3235, 0.1599, 0.5982], ["Ga", 0.4929, 0.4941, 0.598], ["Ga", 0.6675, 0.8394, 0.5989], ["Ga", 0.5061, 0.0026, 0.5993], ["Ga", 0.6579, 0.3275, 0.5967], ["Ga", 0.8296, 0.6605, 0.5986], ["Ga", 0.836, 0.1741, 0.5994], ["N", 0.1686, 0.6662, 0.5844], ["N", 0.3374, 0.0009, 0.5849], ["N", 0.1575, 0.1587, 0.5843], ["N", 0.3291, 0.4964, 0.5847], ["N", 0.5, 0.8332, 0.5846], ["N", 0.4919, 0.3285, 0.584], ["N", 0.6636, 0.6663, 0.586], ["N", 0.8355, 0.004, 0.5857], ["N", 0.668, 0.1666, 0.584], ["N", 0.8288, 0.4952, 0.5845], ["N", 0.9984, 0.8246, 0.5844], ["N", 0.0012, 0.3368, 0.5846], ["Ga", 0.1672, 0.6666, 0.5429], ["Ga", 0.3345, 0.0005, 0.5432], ["Ga", 0.1652, 0.1655, 0.543], ["Ga", 0.3325, 0.4995, 0.5431], ["Ga", 0.5001, 0.8335, 0.5432], ["Ga", 0.4986, 0.3326, 0.5427], ["Ga", 0.6663, 0.6669, 0.5436], ["Ga", 0.8342, 0.0011, 0.5437], ["Ga", 0.667, 0.1662, 0.5429], ["Ga", 0.833, 0.4996, 0.5429], ["Ga", 0.9999, 0.8324, 0.543], ["Ga", 0.0, 0.3335, 0.5431], ["N", 0.0, 0.5, 0.5292], ["N", 0.1667, 0.8333, 0.5292], ["N", 0.0, 0.0, 0.5292], ["N", 0.1667, 0.3333, 0.5292], ["N", 0.3333, 0.6667, 0.5292], ["N", 0.3333, 0.1667, 0.5292], ["N", 0.5, 0.5, 0.5292], ["N", 0.6667, 0.8333, 0.5292], ["N", 0.5, 0.0, 0.5292], ["N", 0.6667, 0.3333, 0.5292], ["N", 0.8333, 0.6667, 0.5292], ["N", 0.8333, 0.1667, 0.5292], ["Ga", 0.0, 0.5, 0.4875], ["Ga", 0.1667, 0.8333, 0.4875], ["Ga", 0.0, 0.0, 0.4875], ["Ga", 0.1667, 0.3333, 0.4875], ["Ga", 0.3333, 0.6667, 0.4875], ["Ga", 0.3333, 0.1667, 0.4875], ["Ga", 0.5, 0.5, 0.4875], ["Ga", 0.6667, 0.8333, 0.4875], ["Ga", 0.5, 0.0, 0.4875], ["Ga", 0.6667, 0.3333, 0.4875], ["Ga", 0.8333, 0.6667, 0.4875], ["Ga", 0.8333, 0.1667, 0.4875], ["N", 0.1667, 0.6667, 0.4739], ["N", 0.3333, 1.0, 0.4739], ["N", 0.1667, 0.1667, 0.4739], ["N", 0.3333, 0.5, 0.4739], ["N", 0.5, 0.8333, 0.4739], ["N", 0.5, 0.3333, 0.4739], ["N", 0.6667, 0.6667, 0.4739], ["N", 0.8333, 1.0, 0.4739], ["N", 0.6667, 0.1667, 0.4739], ["N", 0.8333, 0.5, 0.4739], ["N", 0.0, 0.8333, 0.4739], ["N", 1.0, 0.3333, 0.4739], ["Ga", 0.1667, 0.6667, 0.4321], ["Ga", 0.3333, 1.0, 0.4321], ["Ga", 0.1667, 0.1667, 0.4321], ["Ga", 0.3333, 0.5, 0.4321], ["Ga", 0.5, 0.8333, 0.4321], ["Ga", 0.5, 0.3333, 0.4321], ["Ga", 0.6667, 0.6667, 0.4321], ["Ga", 0.8333, 1.0, 0.4321], ["Ga", 0.6667, 0.1667, 0.4321], ["Ga", 0.8333, 0.5, 0.4321], ["Ga", 0.0, 0.8333, 0.4321], ["Ga", 1.0, 0.3333, 0.4321], ["N", 0.0, 0.5, 0.4185], ["N", 0.1667, 0.8333, 0.4185], ["N", 0.0, 0.0, 0.4185], ["N", 0.1667, 0.3333, 0.4185], ["N", 0.3333, 0.6667, 0.4185], ["N", 0.3333, 0.1667, 0.4185], ["N", 0.5, 0.5, 0.4185], ["N", 0.6667, 0.8333, 0.4185], ["N", 0.5, 0.0, 0.4185], ["N", 0.6667, 0.3333, 0.4185], ["N", 0.8333, 0.6667, 0.4185], ["N", 0.8333, 0.1667, 0.4185], ["Ga", 0.0, 0.5, 0.3767], ["Ga", 0.1667, 0.8333, 0.3767], ["Ga", 0.0, 0.0, 0.3767], ["Ga", 0.1667, 0.3333, 0.3767], ["Ga", 0.3333, 0.6667, 0.3767], ["Ga", 0.3333, 0.1667, 0.3767], ["Ga", 0.5, 0.5, 0.3767], ["Ga", 0.6667, 0.8333, 0.3767], ["Ga", 0.5, 0.0, 0.3767], ["Ga", 0.6667, 0.3333, 0.3767], ["Ga", 0.8333, 0.6667, 0.3767], ["Ga", 0.8333, 0.1667, 0.3767], ["N", 0.1667, 0.6667, 0.3631], ["N", 0.3333, 1.0, 0.3631], ["N", 0.1667, 0.1667, 0.3631], ["N", 0.3333, 0.5, 0.3631], ["N", 0.5, 0.8333, 0.3631], ["N", 0.5, 0.3333, 0.3631], ["N", 0.6667, 0.6667, 0.3631], ["N", 0.8333, 1.0, 0.3631], ["N", 0.6667, 0.1667, 0.3631], ["N", 0.8333, 0.5, 0.3631], ["N", 0.0, 0.8333, 0.3631], ["N", 1.0, 0.3333, 0.3631], ["H", 0.3333, 1.0, 0.3414], ["H", 0.1667, 0.1667, 0.3414], ["H", 0.3333, 0.5, 0.3414], ["H", 0.5, 0.8333, 0.3414], ["H", 0.6667, 0.6667, 0.3414], ["H", 0.6667, 0.1667, 0.3414], ["H", 0.8333, 0.5, 0.3414], ["H", 0.0, 0.8333, 0.3414], ["H", 1.0, 0.3333, 0.3414], ["Ga", 0.0047, 0.5013, 0.9969], ["Ga", 0.169, 0.836, 0.007], ["Ga", 0.0055, 0.0089, 0.9998], ["Ga", 0.1721, 0.3394, 0.9965], ["Ga", 0.3416, 0.6745, 0.9986], ["Ga", 0.3333, 0.1699, 0.0014], ["Ga", 0.5027, 0.5022, 0.0072], ["Ga", 0.674, 0.8362, 0.999], ["Ga", 0.5062, 0.0047, 0.9973], ["Ga", 0.6718, 0.3422, 0.0005], ["Ga", 0.8407, 0.6722, 0.0008], ["Ga", 0.8368, 0.1697, 0.9977], ["N", 0.1705, 0.6681, 0.0129], ["N", 0.3387, 0.0026, 0.0135], ["N", 0.1701, 0.1749, 0.014], ["N", 0.3365, 0.5058, 0.0134], ["N", 0.5072, 0.8399, 0.0128], ["N", 0.5018, 0.3352, 0.0152], ["N", 0.6712, 0.6688, 0.0143], ["N", 0.8363, 0.003, 0.0135], ["N", 0.6687, 0.1717, 0.0126], ["N", 0.8419, 0.505, 0.0136], ["N", 0.0053, 0.8416, 0.0149], ["N", 0.0054, 0.3375, 0.0121], ["Ga", 0.1664, 0.6643, 0.0554], ["Ga", 0.3362, 0.0017, 0.0559], ["Ga", 0.1664, 0.1682, 0.0551], ["Ga", 0.3312, 0.4998, 0.0556], ["Ga", 0.5013, 0.8347, 0.0545], ["Ga", 0.5006, 0.3324, 0.0566], ["Ga", 0.6686, 0.6688, 0.0562], ["Ga", 0.8337, 0.0011, 0.0548], ["Ga", 0.6674, 0.1669, 0.0544], ["Ga", 0.8352, 0.5003, 0.055], ["Ga", 0.9995, 0.835, 0.0564], ["Ga", 0.0005, 0.3334, 0.054], ["N", 0.0, 0.5, 0.069], ["N", 0.1667, 0.8333, 0.069], ["N", 0.0, 0.0, 0.069], ["N", 0.1667, 0.3333, 0.069], ["N", 0.3333, 0.6667, 0.069], ["N", 0.3333, 0.1667, 0.069], ["N", 0.5, 0.5, 0.069], ["N", 0.6667, 0.8333, 0.069], ["N", 0.5, 0.0, 0.069], ["N", 0.6667, 0.3333, 0.069], ["N", 0.8333, 0.6667, 0.069], ["N", 0.8333, 0.1667, 0.069], ["Ga", 0.0, 0.5, 0.1108], ["Ga", 0.1667, 0.8333, 0.1108], ["Ga", 0.0, 0.0, 0.1108], ["Ga", 0.1667, 0.3333, 0.1108], ["Ga", 0.3333, 0.6667, 0.1108], ["Ga", 0.3333, 0.1667, 0.1108], ["Ga", 0.5, 0.5, 0.1108], ["Ga", 0.6667, 0.8333, 0.1108], ["Ga", 0.5, 0.0, 0.1108], ["Ga", 0.6667, 0.3333, 0.1108], ["Ga", 0.8333, 0.6667, 0.1108], ["Ga", 0.8333, 0.1667, 0.1108], ["N", 0.1667, 0.6667, 0.1244], ["N", 0.3333, 1.0, 0.1244], ["N", 0.1667, 0.1667, 0.1244], ["N", 0.3333, 0.5, 0.1244], ["N", 0.5, 0.8333, 0.1244], ["N", 0.5, 0.3333, 0.1244], ["N", 0.6667, 0.6667, 0.1244], ["N", 0.8333, 1.0, 0.1244], ["N", 0.6667, 0.1667, 0.1244], ["N", 0.8333, 0.5, 0.1244], ["N", 0.0, 0.8333, 0.1244], ["N", 1.0, 0.3333, 0.1244], ["Ga", 0.1667, 0.6667, 0.1661], ["Ga", 0.3333, 1.0, 0.1661], ["Ga", 0.1667, 0.1667, 0.1661], ["Ga", 0.3333, 0.5, 0.1661], ["Ga", 0.5, 0.8333, 0.1661], ["Ga", 0.5, 0.3333, 0.1661], ["Ga", 0.6667, 0.6667, 0.1661], ["Ga", 0.8333, 1.0, 0.1661], ["Ga", 0.6667, 0.1667, 0.1661], ["Ga", 0.8333, 0.5, 0.1661], ["Ga", 0.0, 0.8333, 0.1661], ["Ga", 1.0, 0.3333, 0.1661], ["N", 0.0, 0.5, 0.1798], ["N", 0.1667, 0.8333, 0.1798], ["N", 0.0, 0.0, 0.1798], ["N", 0.1667, 0.3333, 0.1798], ["N", 0.3333, 0.6667, 0.1798], ["N", 0.3333, 0.1667, 0.1798], ["N", 0.5, 0.5, 0.1798], ["N", 0.6667, 0.8333, 0.1798], ["N", 0.5, 0.0, 0.1798], ["N", 0.6667, 0.3333, 0.1798], ["N", 0.8333, 0.6667, 0.1798], ["N", 0.8333, 0.1667, 0.1798], ["Ga", 0.0, 0.5, 0.2215], ["Ga", 0.1667, 0.8333, 0.2215], ["Ga", 0.0, 0.0, 0.2215], ["Ga", 0.1667, 0.3333, 0.2215], ["Ga", 0.3333, 0.6667, 0.2215], ["Ga", 0.3333, 0.1667, 0.2215], ["Ga", 0.5, 0.5, 0.2215], ["Ga", 0.6667, 0.8333, 0.2215], ["Ga", 0.5, 0.0, 0.2215], ["Ga", 0.6667, 0.3333, 0.2215], ["Ga", 0.8333, 0.6667, 0.2215], ["Ga", 0.8333, 0.1667, 0.2215], ["N", 0.1667, 0.6667, 0.2352], ["N", 0.3333, 1.0, 0.2352], ["N", 0.1667, 0.1667, 0.2352], ["N", 0.3333, 0.5, 0.2352], ["N", 0.5, 0.8333, 0.2352], ["N", 0.5, 0.3333, 0.2352], ["N", 0.6667, 0.6667, 0.2352], ["N", 0.8333, 1.0, 0.2352], ["N", 0.6667, 0.1667, 0.2352], ["N", 0.8333, 0.5, 0.2352], ["N", 0.0, 0.8333, 0.2352], ["N", 1.0, 0.3333, 0.2352], ["H", 0.3333, 1.0, 0.2569], ["H", 0.1667, 0.1667, 0.2569], ["H", 0.3333, 0.5, 0.2569], ["H", 0.5, 0.8333, 0.2569], ["H", 0.6667, 0.6667, 0.2569], ["H", 0.6667, 0.1667, 0.2569], ["H", 0.8333, 0.5, 0.2569], ["H", 0.0, 0.8333, 0.2569], ["H", 1.0, 0.3333, 0.2569], ["O", 0.4329, 0.8317, 0.7505], ["Ho", 0.869, 0.8609, 0.9326], ["O", 0.3384, 0.1722, 0.9631], ["O", 0.6181, 0.4785, 0.6894], ["Ho", 0.1105, 0.3416, 0.8561], ["Ho", 0.5565, 0.5707, 0.766], ["O", 0.9895, 0.944, 0.6379], ["O", 0.8669, 0.6971, 0.9632], ["Ho", 0.3624, 0.8535, 0.6628], ["Si", 0.1979, 0.8812, 0.8249], ["O", 0.4962, 0.2279, 0.8447], ["O", 0.9076, 0.057, 0.6923], ["Ho", 0.6496, 0.6677, 0.6574], ["O", 0.7536, 0.2295, 0.6943], ["Ho", 0.5637, 0.9102, 0.7978], ["O", 0.1135, 0.9434, 0.6951], ["O", 0.5454, 0.8802, 0.8435], ["Ho", 0.4888, 0.5835, 0.8402], ["Ho", 0.0273, 0.7733, 0.8816], ["O", 0.6764, 0.0313, 0.7312], ["O", 0.1915, 0.8369, 0.6368], ["O", 0.1481, 0.3158, 0.6378], ["O", 0.857, 0.4835, 0.7974], ["Ho", 0.0981, 0.1264, 0.6621], ["O", 0.0313, 0.1197, 0.7488], ["O", 0.7212, 0.2939, 0.911], ["Ho", 0.2885, 0.1586, 0.8655], ["O", 0.7191, 0.7485, 0.8444], ["O", 0.5372, 0.0027, 0.638], ["O", 0.3227, 0.368, 0.8561], ["O", 0.8302, 0.5329, 0.8611], ["Ho", 0.462, 0.2994, 0.6607], ["O", 0.148, 0.6268, 0.7578], ["Ho", 0.3299, 0.7594, 0.8671], ["O", 0.505, 0.3282, 0.7535], ["O", 0.8356, 0.3167, 0.7517], ["Ho", 0.921, 0.5533, 0.7545], ["O", 0.5078, 0.801, 0.699], ["O", 0.0707, 0.9803, 0.9028], ["O", 0.0585, 0.3378, 0.8044], ["Ho", 0.8569, 0.1971, 0.9169], ["O", 0.4054, 0.054, 0.6891], ["Ho", 0.9217, 0.9048, 0.7284], ["O", 0.374, 0.2088, 0.9067], ["Ho", 0.2722, 0.6157, 0.7229], ["O", 0.2857, 0.2078, 0.6963], ["Ho", 0.4607, 0.2493, 0.7996], ["Si", 0.7583, 0.5826, 0.7066], ["Ho", 0.2277, 0.8663, 0.7639], ["O", 0.8308, 0.1669, 0.9597], ["O", 0.8306, 0.2316, 0.8511], ["O", 0.8513, 0.6859, 0.9087], ["Ho", 0.1978, 0.5408, 0.929], ["O", 0.7527, 0.9741, 0.9035], ["O", 0.842, 0.2086, 0.6385], ["Ho", 0.7002, 0.3165, 0.8659], ["O", 0.8159, 0.6393, 0.6384], ["O", 0.8128, 0.7407, 0.6938], ["Ho", 0.5367, 0.8456, 0.935], ["O", 0.4651, 0.6658, 0.798], ["O", 0.0308, 0.7921, 0.8303], ["O", 0.2395, 0.01, 0.8029], ["O", 0.5836, 0.1308, 0.7848], ["O", 0.4079, 0.6962, 0.9021], ["Ho", 0.6132, 0.1951, 0.7381], ["Ho", 0.8107, 0.6228, 0.8245], ["O", 0.6303, 0.3121, 0.6358], ["Si", 0.2755, 0.0558, 0.7041], ["O", 0.2968, 0.0569, 0.7384], ["O", 0.7943, 0.0373, 0.8046], ["O", 0.6601, 0.7953, 0.7452], ["O", 0.1987, 0.3609, 0.9579], ["O", 0.2601, 0.9254, 0.8571], ["Ho", 0.2809, 0.2753, 0.7435], ["O", 0.3403, 0.6669, 0.6382], ["Ho", 0.9271, 0.2252, 0.7215], ["O", 0.6824, 0.8545, 0.6384], ["Ho", 0.0119, 0.757, 0.6631], ["O", 0.2612, 0.5699, 0.842], ["O", 0.504, 0.0078, 0.9573], ["Ho", 0.718, 0.0368, 0.6658], ["O", 0.0156, 0.5142, 0.9572], ["Ho", 0.0542, 0.1302, 0.7994], ["O", 0.6593, 0.377, 0.9627], ["O", 0.3488, 0.4985, 0.7483], ["Ho", 0.2338, 0.5631, 0.7958], ["Ho", 0.1876, 0.1768, 0.9337], ["O", 0.1237, 0.4006, 0.7035], ["O", 0.0018, 0.5211, 0.6379], ["Ho", 0.841, 0.5259, 0.9366], ["Ho", 0.8291, 0.2651, 0.8014], ["O", 0.2725, 0.262, 0.789], ["O", 0.5822, 0.495, 0.8084], ["O", 0.1932, 0.6853, 0.688], ["O", 0.0205, 0.0223, 0.9612], ["Si", 0.5728, 0.8646, 0.7308], ["O", 0.1397, 0.671, 0.8967], ["O", 0.3517, 0.6879, 0.96], ["O", 0.0137, 0.7987, 0.7546], ["O", 0.4857, 0.4831, 0.6377], ["Ho", 0.7747, 0.9671, 0.8538], ["Ho", 0.5144, 0.1963, 0.9376], ["O", 0.2618, 0.7915, 0.8085], ["O", 0.078, 0.3283, 0.903], ["O", 0.0471, 0.1189, 0.8455], ["O", 0.8835, 0.5497, 0.6994], ["Ho", 0.162, 0.4973, 0.6589], ["Ho", 0.8095, 0.382, 0.6611], ["O", 0.7427, 0.5873, 0.7407], ["O", 0.2904, 0.1553, 0.6368], ["O", 0.6799, 0.8182, 0.9603]]}, "structure_after_r2scan": {"lattice_angstrom": [[9.567, 5.524, 0.0], [-9.567, 5.524, 0.0], [0.0, 0.0, 46.898]], "sites_fractional": [["Ga", 0.9977, 0.5008, 0.5987], ["Ga", 0.1688, 0.8331, 0.5993], ["Ga", 0.9922, 0.9911, 0.5982], ["Ga", 0.1633, 0.3271, 0.5982], ["Ga", 0.3344, 0.6658, 0.5988], ["Ga", 0.3219, 0.1588, 0.5985], ["Ga", 0.4934, 0.4928, 0.5983], ["Ga", 0.6649, 0.8341, 0.5983], ["Ga", 0.5059, 0.0006, 0.5995], ["Ga", 0.6587, 0.3277, 0.598], ["Ga", 0.8345, 0.6634, 0.5983], ["Ga", 0.8344, 0.1701, 0.5995], ["N", 0.1656, 0.6647, 0.5852], ["N", 0.336, 0.9989, 0.5856], ["N", 0.1585, 0.1604, 0.5839], ["N", 0.3299, 0.4966, 0.585], ["N", 0.4983, 0.8312, 0.5844], ["N", 0.4925, 0.3266, 0.5846], ["N", 0.6649, 0.6636, 0.5859], ["N", 0.83, 0.0013, 0.5848], ["N", 0.6677, 0.167, 0.5846], ["N", 0.8289, 0.4944, 0.585], ["N", 0.0005, 0.8284, 0.5845], ["N", 0.9999, 0.3354, 0.5851], ["Ga", 0.1666, 0.6666, 0.5434], ["Ga", 0.3341, 0.9999, 0.5437], ["Ga", 0.1656, 0.1659, 0.5428], ["Ga", 0.3327, 0.4997, 0.5432], ["Ga", 0.4997, 0.8333, 0.5431], ["Ga", 0.4988, 0.3322, 0.5431], ["Ga", 0.6665, 0.6664, 0.5435], ["Ga", 0.833, 0.0007, 0.5433], ["Ga", 0.6669, 0.1664, 0.5432], ["Ga", 0.8329, 0.4992, 0.5432], ["Ga", 0.0005, 0.8329, 0.5431], ["Ga", 0.9998, 0.3336, 0.5434], ["N", 0.0, 0.5, 0.5292], ["N", 0.1667, 0.8333, 0.5292], ["N", 0.0, 0.0, 0.5292], ["N", 0.1667, 0.3333, 0.5292], ["N", 0.3333, 0.6667, 0.5292], ["N", 0.3333, 0.1667, 0.5292], ["N", 0.5, 0.5, 0.5292], ["N", 0.6667, 0.8333, 0.5292], ["N", 0.5, 0.0, 0.5292], ["N", 0.6667, 0.3333, 0.5292], ["N", 0.8333, 0.6667, 0.5292], ["N", 0.8333, 0.1667, 0.5292], ["Ga", 0.0, 0.5, 0.4875], ["Ga", 0.1667, 0.8333, 0.4875], ["Ga", 0.0, 0.0, 0.4875], ["Ga", 0.1667, 0.3333, 0.4875], ["Ga", 0.3333, 0.6667, 0.4875], ["Ga", 0.3333, 0.1667, 0.4875], ["Ga", 0.5, 0.5, 0.4875], ["Ga", 0.6667, 0.8333, 0.4875], ["Ga", 0.5, 0.0, 0.4875], ["Ga", 0.6667, 0.3333, 0.4875], ["Ga", 0.8333, 0.6667, 0.4875], ["Ga", 0.8333, 0.1667, 0.4875], ["N", 0.1667, 0.6667, 0.4739], ["N", 0.3333, 1.0, 0.4739], ["N", 0.1667, 0.1667, 0.4739], ["N", 0.3333, 0.5, 0.4739], ["N", 0.5, 0.8333, 0.4739], ["N", 0.5, 0.3333, 0.4739], ["N", 0.6667, 0.6667, 0.4739], ["N", 0.8333, 1.0, 0.4739], ["N", 0.6667, 0.1667, 0.4739], ["N", 0.8333, 0.5, 0.4739], ["N", 0.0, 0.8333, 0.4739], ["N", 1.0, 0.3333, 0.4739], ["Ga", 0.1667, 0.6667, 0.4321], ["Ga", 0.3333, 1.0, 0.4321], ["Ga", 0.1667, 0.1667, 0.4321], ["Ga", 0.3333, 0.5, 0.4321], ["Ga", 0.5, 0.8333, 0.4321], ["Ga", 0.5, 0.3333, 0.4321], ["Ga", 0.6667, 0.6667, 0.4321], ["Ga", 0.8333, 1.0, 0.4321], ["Ga", 0.6667, 0.1667, 0.4321], ["Ga", 0.8333, 0.5, 0.4321], ["Ga", 0.0, 0.8333, 0.4321], ["Ga", 1.0, 0.3333, 0.4321], ["N", 0.0, 0.5, 0.4185], ["N", 0.1667, 0.8333, 0.4185], ["N", 0.0, 0.0, 0.4185], ["N", 0.1667, 0.3333, 0.4185], ["N", 0.3333, 0.6667, 0.4185], ["N", 0.3333, 0.1667, 0.4185], ["N", 0.5, 0.5, 0.4185], ["N", 0.6667, 0.8333, 0.4185], ["N", 0.5, 0.0, 0.4185], ["N", 0.6667, 0.3333, 0.4185], ["N", 0.8333, 0.6667, 0.4185], ["N", 0.8333, 0.1667, 0.4185], ["Ga", 0.0, 0.5, 0.3767], ["Ga", 0.1667, 0.8333, 0.3767], ["Ga", 0.0, 0.0, 0.3767], ["Ga", 0.1667, 0.3333, 0.3767], ["Ga", 0.3333, 0.6667, 0.3767], ["Ga", 0.3333, 0.1667, 0.3767], ["Ga", 0.5, 0.5, 0.3767], ["Ga", 0.6667, 0.8333, 0.3767], ["Ga", 0.5, 0.0, 0.3767], ["Ga", 0.6667, 0.3333, 0.3767], ["Ga", 0.8333, 0.6667, 0.3767], ["Ga", 0.8333, 0.1667, 0.3767], ["N", 0.1667, 0.6667, 0.3631], ["N", 0.3333, 1.0, 0.3631], ["N", 0.1667, 0.1667, 0.3631], ["N", 0.3333, 0.5, 0.3631], ["N", 0.5, 0.8333, 0.3631], ["N", 0.5, 0.3333, 0.3631], ["N", 0.6667, 0.6667, 0.3631], ["N", 0.8333, 1.0, 0.3631], ["N", 0.6667, 0.1667, 0.3631], ["N", 0.8333, 0.5, 0.3631], ["N", 0.0, 0.8333, 0.3631], ["N", 1.0, 0.3333, 0.3631], ["H", 0.3333, 1.0, 0.3414], ["H", 0.1667, 0.1667, 0.3414], ["H", 0.3333, 0.5, 0.3414], ["H", 0.5, 0.8333, 0.3414], ["H", 0.6667, 0.6667, 0.3414], ["H", 0.6667, 0.1667, 0.3414], ["H", 0.8333, 0.5, 0.3414], ["H", 0.0, 0.8333, 0.3414], ["H", 1.0, 0.3333, 0.3414], ["Ga", 0.0022, 0.5003, 0.9962], ["Ga", 0.1679, 0.8351, 0.0067], ["Ga", 0.0036, 0.007, 0.9996], ["Ga", 0.1702, 0.3375, 0.9959], ["Ga", 0.3391, 0.6721, 0.9982], ["Ga", 0.3318, 0.1684, 0.0017], ["Ga", 0.5017, 0.5016, 0.0067], ["Ga", 0.672, 0.8347, 0.9989], ["Ga", 0.5042, 0.0026, 0.9974], ["Ga", 0.6703, 0.3417, 0.9999], ["Ga", 0.8385, 0.67, 0.0001], ["Ga", 0.8352, 0.1683, 0.9973], ["N", 0.1686, 0.6668, 0.0126], ["N", 0.3375, 0.0014, 0.0137], ["N", 0.1682, 0.1733, 0.0139], ["N", 0.3349, 0.504, 0.0131], ["N", 0.5051, 0.8378, 0.0126], ["N", 0.5009, 0.3346, 0.0149], ["N", 0.6703, 0.668, 0.0141], ["N", 0.8347, 0.0018, 0.0133], ["N", 0.6675, 0.171, 0.0123], ["N", 0.8402, 0.5038, 0.0133], ["N", 0.0033, 0.8392, 0.0145], ["N", 0.0038, 0.3367, 0.0117], ["Ga", 0.1661, 0.6641, 0.0552], ["Ga", 0.336, 0.0014, 0.0558], ["Ga", 0.166, 0.1681, 0.055], ["Ga", 0.331, 0.4996, 0.0553], ["Ga", 0.501, 0.8344, 0.0544], ["Ga", 0.5006, 0.3326, 0.0564], ["Ga", 0.6685, 0.6686, 0.056], ["Ga", 0.8334, 0.0009, 0.0546], ["Ga", 0.6673, 0.1669, 0.0542], ["Ga", 0.835, 0.5002, 0.0548], ["Ga", 0.9991, 0.8346, 0.0561], ["Ga", 0.0003, 0.3334, 0.0537], ["N", 0.0, 0.5, 0.069], ["N", 0.1667, 0.8333, 0.069], ["N", 0.0, 0.0, 0.069], ["N", 0.1667, 0.3333, 0.069], ["N", 0.3333, 0.6667, 0.069], ["N", 0.3333, 0.1667, 0.069], ["N", 0.5, 0.5, 0.069], ["N", 0.6667, 0.8333, 0.069], ["N", 0.5, 0.0, 0.069], ["N", 0.6667, 0.3333, 0.069], ["N", 0.8333, 0.6667, 0.069], ["N", 0.8333, 0.1667, 0.069], ["Ga", 0.0, 0.5, 0.1108], ["Ga", 0.1667, 0.8333, 0.1108], ["Ga", 0.0, 0.0, 0.1108], ["Ga", 0.1667, 0.3333, 0.1108], ["Ga", 0.3333, 0.6667, 0.1108], ["Ga", 0.3333, 0.1667, 0.1108], ["Ga", 0.5, 0.5, 0.1108], ["Ga", 0.6667, 0.8333, 0.1108], ["Ga", 0.5, 0.0, 0.1108], ["Ga", 0.6667, 0.3333, 0.1108], ["Ga", 0.8333, 0.6667, 0.1108], ["Ga", 0.8333, 0.1667, 0.1108], ["N", 0.1667, 0.6667, 0.1244], ["N", 0.3333, 1.0, 0.1244], ["N", 0.1667, 0.1667, 0.1244], ["N", 0.3333, 0.5, 0.1244], ["N", 0.5, 0.8333, 0.1244], ["N", 0.5, 0.3333, 0.1244], ["N", 0.6667, 0.6667, 0.1244], ["N", 0.8333, 1.0, 0.1244], ["N", 0.6667, 0.1667, 0.1244], ["N", 0.8333, 0.5, 0.1244], ["N", 0.0, 0.8333, 0.1244], ["N", 1.0, 0.3333, 0.1244], ["Ga", 0.1667, 0.6667, 0.1661], ["Ga", 0.3333, 1.0, 0.1661], ["Ga", 0.1667, 0.1667, 0.1661], ["Ga", 0.3333, 0.5, 0.1661], ["Ga", 0.5, 0.8333, 0.1661], ["Ga", 0.5, 0.3333, 0.1661], ["Ga", 0.6667, 0.6667, 0.1661], ["Ga", 0.8333, 1.0, 0.1661], ["Ga", 0.6667, 0.1667, 0.1661], ["Ga", 0.8333, 0.5, 0.1661], ["Ga", 0.0, 0.8333, 0.1661], ["Ga", 1.0, 0.3333, 0.1661], ["N", 0.0, 0.5, 0.1798], ["N", 0.1667, 0.8333, 0.1798], ["N", 0.0, 0.0, 0.1798], ["N", 0.1667, 0.3333, 0.1798], ["N", 0.3333, 0.6667, 0.1798], ["N", 0.3333, 0.1667, 0.1798], ["N", 0.5, 0.5, 0.1798], ["N", 0.6667, 0.8333, 0.1798], ["N", 0.5, 0.0, 0.1798], ["N", 0.6667, 0.3333, 0.1798], ["N", 0.8333, 0.6667, 0.1798], ["N", 0.8333, 0.1667, 0.1798], ["Ga", 0.0, 0.5, 0.2215], ["Ga", 0.1667, 0.8333, 0.2215], ["Ga", 0.0, 0.0, 0.2215], ["Ga", 0.1667, 0.3333, 0.2215], ["Ga", 0.3333, 0.6667, 0.2215], ["Ga", 0.3333, 0.1667, 0.2215], ["Ga", 0.5, 0.5, 0.2215], ["Ga", 0.6667, 0.8333, 0.2215], ["Ga", 0.5, 0.0, 0.2215], ["Ga", 0.6667, 0.3333, 0.2215], ["Ga", 0.8333, 0.6667, 0.2215], ["Ga", 0.8333, 0.1667, 0.2215], ["N", 0.1667, 0.6667, 0.2352], ["N", 0.3333, 1.0, 0.2352], ["N", 0.1667, 0.1667, 0.2352], ["N", 0.3333, 0.5, 0.2352], ["N", 0.5, 0.8333, 0.2352], ["N", 0.5, 0.3333, 0.2352], ["N", 0.6667, 0.6667, 0.2352], ["N", 0.8333, 1.0, 0.2352], ["N", 0.6667, 0.1667, 0.2352], ["N", 0.8333, 0.5, 0.2352], ["N", 0.0, 0.8333, 0.2352], ["N", 1.0, 0.3333, 0.2352], ["H", 0.3333, 1.0, 0.2569], ["H", 0.1667, 0.1667, 0.2569], ["H", 0.3333, 0.5, 0.2569], ["H", 0.5, 0.8333, 0.2569], ["H", 0.6667, 0.6667, 0.2569], ["H", 0.6667, 0.1667, 0.2569], ["H", 0.8333, 0.5, 0.2569], ["H", 0.0, 0.8333, 0.2569], ["H", 1.0, 0.3333, 0.2569], ["O", 0.4041, 0.8089, 0.7465], ["Ho", 0.8606, 0.8551, 0.9329], ["O", 0.3365, 0.1665, 0.9634], ["O", 0.6005, 0.4747, 0.6908], ["Ho", 0.1148, 0.3336, 0.8567], ["Ho", 0.5371, 0.5566, 0.7645], ["O", 0.9694, 0.9648, 0.6363], ["O", 0.8586, 0.6886, 0.9622], ["Ho", 0.3634, 0.8533, 0.6633], ["Si", 0.1697, 0.8609, 0.8249], ["O", 0.4757, 0.2064, 0.8444], ["O", 0.9014, 0.0407, 0.6941], ["Ho", 0.6642, 0.6586, 0.6566], ["O", 0.7372, 0.1909, 0.6969], ["Ho", 0.5652, 0.9055, 0.7945], ["O", 0.107, 0.9287, 0.6937], ["O", 0.528, 0.8643, 0.841], ["Ho", 0.4777, 0.5761, 0.8386], ["Ho", 0.0294, 0.7827, 0.8833], ["O", 0.6618, 0.0117, 0.7427], ["O", 0.1818, 0.8294, 0.6386], ["O", 0.1504, 0.3168, 0.6379], ["O", 0.8398, 0.4652, 0.7997], ["Ho", 0.0955, 0.1267, 0.6618], ["O", 0.0278, 0.1071, 0.7497], ["O", 0.7118, 0.276, 0.9119], ["Ho", 0.2807, 0.1517, 0.8656], ["O", 0.7001, 0.7335, 0.8444], ["O", 0.5363, 0.9963, 0.6381], ["O", 0.3242, 0.3655, 0.8575], ["O", 0.7867, 0.4938, 0.8631], ["Ho", 0.4608, 0.2936, 0.6615], ["O", 0.1262, 0.6027, 0.7594], ["Ho", 0.3172, 0.7515, 0.866], ["O", 0.4927, 0.3046, 0.7538], ["O", 0.8248, 0.3019, 0.7536], ["Ho", 0.9008, 0.5328, 0.7569], ["O", 0.5334, 0.8451, 0.6958], ["O", 0.0678, 0.9786, 0.9041], ["O", 0.0485, 0.3257, 0.8069], ["Ho", 0.8509, 0.1877, 0.9164], ["O", 0.4002, 0.0496, 0.6886], ["Ho", 0.9346, 0.8992, 0.7259], ["O", 0.3715, 0.1953, 0.9068], ["Ho", 0.2396, 0.5864, 0.7248], ["O", 0.2765, 0.1967, 0.6967], ["Ho", 0.458, 0.2481, 0.8001], ["Si", 0.7447, 0.5634, 0.708], ["Ho", 0.2118, 0.8475, 0.7639], ["O", 0.8275, 0.1589, 0.9593], ["O", 0.8005, 0.2, 0.8515], ["O", 0.8474, 0.6859, 0.9079], ["Ho", 0.189, 0.5391, 0.928], ["O", 0.7419, 0.964, 0.9037], ["O", 0.8395, 0.1928, 0.6393], ["Ho", 0.6704, 0.2814, 0.8671], ["O", 0.8338, 0.6485, 0.638], ["O", 0.817, 0.7233, 0.6947], ["Ho", 0.5287, 0.8398, 0.935], ["O", 0.4449, 0.6498, 0.7963], ["O", 0.0057, 0.7711, 0.834], ["O", 0.2018, 0.9802, 0.8012], ["O", 0.5737, 0.1181, 0.7872], ["O", 0.3965, 0.6994, 0.902], ["Ho", 0.6061, 0.1796, 0.7404], ["Ho", 0.7886, 0.5991, 0.8276], ["O", 0.637, 0.3133, 0.6379], ["Si", 0.2672, 0.0446, 0.7034], ["O", 0.2776, 0.0354, 0.738], ["O", 0.7863, 0.0229, 0.8057], ["O", 0.6239, 0.7629, 0.7427], ["O", 0.1934, 0.353, 0.9572], ["O", 0.245, 0.9152, 0.8562], ["Ho", 0.2724, 0.2532, 0.7443], ["O", 0.3323, 0.6654, 0.6383], ["Ho", 0.913, 0.2034, 0.7235], ["O", 0.6659, 0.8313, 0.6377], ["Ho", 0.0129, 0.7186, 0.6672], ["O", 0.2537, 0.5603, 0.8432], ["O", 0.4986, 0.0011, 0.9575], ["Ho", 0.7154, 0.009, 0.6651], ["O", 0.0088, 0.5125, 0.9565], ["Ho", 0.0495, 0.1202, 0.8003], ["O", 0.657, 0.3746, 0.9619], ["O", 0.333, 0.474, 0.7451], ["Ho", 0.2159, 0.5532, 0.7979], ["Ho", 0.1869, 0.1685, 0.9344], ["O", 0.0911, 0.3851, 0.7027], ["O", 0.9945, 0.5082, 0.6401], ["Ho", 0.835, 0.5209, 0.9346], ["Ho", 0.8183, 0.2508, 0.8036], ["O", 0.2666, 0.2508, 0.7902], ["O", 0.5681, 0.4839, 0.8078], ["O", 0.1878, 0.6768, 0.6885], ["O", 0.0174, 0.0138, 0.961], ["Si", 0.5574, 0.8557, 0.7303], ["O", 0.1293, 0.6667, 0.8969], ["O", 0.3453, 0.6805, 0.9596], ["O", 0.0032, 0.7757, 0.7524], ["O", 0.4921, 0.4782, 0.6378], ["Ho", 0.7452, 0.9489, 0.8538], ["Ho", 0.5115, 0.1898, 0.9382], ["O", 0.2274, 0.7644, 0.8094], ["O", 0.0682, 0.3291, 0.9023], ["O", 0.0647, 0.1193, 0.8459], ["O", 0.8592, 0.5145, 0.7006], ["Ho", 0.1618, 0.493, 0.6591], ["Ho", 0.8059, 0.3456, 0.6633], ["O", 0.7269, 0.5661, 0.7421], ["O", 0.288, 0.1541, 0.6372], ["O", 0.6728, 0.8126, 0.9602]]}, "definitions": "The barrier for holes is the channel's valence edge less the insulator's, and that for electrons is the insulator's conduction edge less the channel's. By our own rule, the glass's valence edge passes over one filled level for every 20 anions, which in oxides usually puts it 0.2 to 0.7 eV under the highest, and with nitrogen can put it further. Its conduction edge passes over up to as many empty levels that are spread over fewer than ten atoms.", "run_times": ["r²SCAN and HSE06 on the channel's crystal in our DFT code (4 atoms): 11 s on 16 vCPUs (Intel Xeon).", "melt, quench and vibrations of the glass with PET-MAD, 6 runs (102 atoms): 1,659 to 2,259 s each on 4 vCPUs (AMD EPYC).", "r²SCAN relaxation of the glass in our DFT code, 6 runs (102 atoms): 188 to 782 s each on 16 vCPUs (AMD EPYC, Intel Xeon).", "levels of the glass in our DFT code, once with HSE06 and twice with dielectric-dependent PBE0, 6 runs (102 atoms): 270 to 829 s each on 16 vCPUs (AMD EPYC, Intel Xeon).", "melt and quench of the insulator on the channel with PET-MAD, 10 runs (279 atoms): 706 to 2,506 s each on 16 vCPUs (AMD EPYC, Intel Xeon).", "r²SCAN relaxation of the stack in our DFT code, 10 runs (369 atoms): 533 to 1,353 s each on 16 vCPUs (AMD EPYC, Intel Xeon)."]}